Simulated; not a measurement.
{"formula": "Ag2CdIn2", "space_group": "C2/m", "property": "Bader charges", "method": {"name": "r²SCAN, with Bader's analysis of the density", "program": "our DFT code", "known_error": "In our tests on over 100 crystals, our DFT code's and VASP's mean charges of an element differed by 0.01 e in the median, and by about 0.3 e at most, in perchlorates, where our DFT code's match a calculation with all the electrons."}, "notes": ["A Bader charge is not an oxidation state: in a salt it's usually smaller, and in an alloy it also counts how the atoms share the space.", "Our own script averages the atoms' charges, and gives any maximum of the density on a bond between two like atoms of a non-metal or metalloid to those atoms.", "Electrons between the atoms, as in an electride, count as an atom's unless the density has a maximum there."], "structure": {"cell": {"a": 8.208, "b": 4.771, "c": 5.605, "beta": 89.66}, "sites": [["Ag", "4i", 0.3339, 0, 0.1413], ["Cd", "2a", 0, 0, 0], ["In", "4i", 0.3325, 0, 0.6382]], "relaxed_in": "r²SCAN", "starting_structure": "a calculated one from the Alexandria database"}, "values": {"mean_charges_e": {"Ag": -0.37, "Cd": 0.25, "In": 0.24}, "mean_basin_volumes_Å3": {"Ag": 20.3, "Cd": 21.0, "In": 24.1}}, "ground_state": {"method": "r²SCAN", "program": "our DFT code", "energy_above_hull_meV_per_atom": 15, "magnetic_order": "none"}, "notes_on_the_results": {"notes": ["The remaining notes are on the crystal's structure and ground state.", "The crystal's structure is within 0.1 Å of space group P-3m1."]}, "run_times": {"this_property": ["Our DFT code, r²SCAN single point with Bader charges (5 atoms, 847 k-points): 42 s on 4 vCPUs (Intel Xeon)."]}}